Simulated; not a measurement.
{"material": "amorphous Pb₄₀Te₆₀ oxide", "family": "optical oxide films and glasses", "design": {"base": "Te", "second": "Pb", "second_percent": 40, "third": null, "third_percent": 0, "fourth": null, "fourth_percent": 0}, "nominal_atomic_percent": {"O": 61.54, "Pb": 15.38, "Te": 23.08}, "method": "One cell of this glass, which learned potentials quenched from the melt and DFT then relaxed. One cell's values scatter about the glass's. Springs kept the hot anions from pairing. So fast a quench leaves more disorder than a real glass has, and the composition may really crystallise or unmix. VASP then calculated the cells in r²SCAN+rVV10 at one k-point, without spin. A learned potential proposes how the ions follow a strain or a field, and directions in which it slides are pinned. That can leave one cell's modulus a fifth too high. The moduli are Voigt's averages, an upper bound. Neighbours are counted within 1.32 times the cation's usual distance to its three nearest anions, and their means are over the cations. The mean bond length averages each kind of bond's median. The formation energy is from the elements' crystals and molecules, with no correction. The electrons' responses are plain r²SCAN's. The spectrum is of independent electrons on a finer mesh, with the empty bands raised by HSE06's shift. Tauc's line is fitted where α is 30,000 to 200,000 per cm, and no gap is given where it ends well below the cells' lowest transitions. The index is at 633 nm, from ε∞ in a finite field, with that spectrum's dispersion.", "check_against_measurements": {"summary": "Against measurements on dense films and bulk glasses of oxides and oxynitrides, this method's mean error, and its root-mean-square error in a change, were: density 1% low and 5% (45 cases); Young's modulus 18% low and 21% (29 cases); index 1% high and 3% (34 cases); dielectric constant κ 3% low and 37% (76 cases); Tauc gap 13% low and 23% (31 cases, and 1 with no value). Over amorphous materials of all sorts, they were 1% high and 2% for 50 bond lengths, and 1% high and 13% for 53 coordination numbers. No formation energy or thermal conductivity was compared.", "properties": {"density": {"bar": "met", "least_change_taken_as_resolved": "12%"}, "Young's modulus": {"bar": "missed, with an error in a change of 21% (23% among films), against a bar of 11% and 64% for predicting no change", "least_change_taken_as_resolved": "26%"}, "refractive index": {"bar": "missed, with an error in a change of 4.1% among films, against a bar of 3.5% and 19% for predicting no change", "least_change_taken_as_resolved": "7%"}, "dielectric constant κ": {"bar": "missed, with an error in a change of 37% (45% among films), against a bar of 15% and 90% for predicting no change", "least_change_taken_as_resolved": "57%"}, "Tauc gap": {"bar": "missed, with an error in a change of 23%, against a bar of 9% and 39% for predicting no change", "least_change_taken_as_resolved": "26%"}, "mean bond length": {"bar": "missed, with an error in a change of 2.7% among films, against a bar of 2% and 22% for predicting no change", "least_change_taken_as_resolved": "4%"}, "mean coordination number": {"bar": "missed, with an error in a change of 13% (15% among films), against a bar of 10% and 69% for predicting no change", "least_change_taken_as_resolved": "17%"}}}, "atoms_in_the_cell": {"O": 61, "Pb": 15, "Te": 23}, "density_g_per_cm3": 6.511, "youngs_modulus_gpa": 24.639, "mean_coordination": 4.711, "mean_bond_length_angstrom": 2.232, "formation_energy_ev_per_atom": -1.194, "bulk_modulus_gpa": 28.128, "shear_modulus_gpa": 9.098, "hse06_gap_between_levels_at_gamma_ev": 3.681, "failures": ["It gave no response to a field. The electrons didn't reach self-consistency."], "structure_from_the_learned_potential": {"cubic_cell_side_angstrom": 12.042, "positions_angstrom": {"O": [[0.635, 5.95, 4.394], [9.051, 9.223, 9.701], [10.477, 0.335, 8.92], [10.927, 7.736, 2.733], [2.145, 9.958, 2.132], [6.817, 10.472, 3.815], [5.904, 5.948, 9.813], [11.634, 8.811, 8.426], [5.685, 8.829, 5.812], [11.65, 5.508, 6.859], [1.123, 7.028, 11.806], [5.312, 2.034, 6.697], [2.087, 2.499, 3.682], [8.306, 2.106, 2.638], [6.25, 3.505, 0.071], [1.154, 8.715, 4.453], [7.995, 1.937, 7.195], [9.472, 1.107, 4.924], [7.91, 1.447, 11.533], [10.492, 3.198, 9.754], [2.326, 4.5, 6.397], [1.198, 2.949, 1.064], [1.737, 9.242, 10.259], [5.762, 0.946, 1.259], [4.264, 3.666, 9.59], [10.647, 7.691, 5.499], [8.759, 9.15, 2.167], [2.638, 0.627, 1.754], [0.063, 1.078, 10.908], [8.204, 4.575, 9.759], [2.947, 0.022, 4.819], [9.996, 6.652, 9.182], [4.768, 10.836, 10.628], [4.258, 4.005, 4.527], [9.317, 4.962, 4.256], [4.64, 9.355, 0.778], [6.952, 7.778, 0.566], [11.294, 11.448, 6.388], [10.71, 2.175, 7.17], [3.639, 7.948, 3.463], [10.466, 0.133, 2.633], [1.14, 1.325, 6.146], [3.963, 10.295, 7.69], [7.057, 3.7, 5.189], [1.586, 10.446, 6.493], [4.879, 5.653, 6.841], [7.235, 10.423, 11.879], [3.532, 2.162, 11.702], [3.196, 0.957, 9.122], [7.619, 6.923, 8.1], [3.045, 7.934, 6.809], [2.466, 5.332, 1.589], [6.438, 11.592, 6.353], [9.956, 11.474, 11.997], [10.571, 2.09, 1.004], [4.783, 1.57, 3.88], [9.107, 6.237, 1.211], [8.317, 7.702, 4.331], [3.506, 7.127, 10.124], [6.542, 5.81, 3.586], [2.118, 4.675, 10.892]], "Pb": [[7.922, 11.671, 1.783], [0.354, 3.76, 5.459], [4.462, 5.35, 11.494], [8.923, 3.488, 11.824], [5.897, 8.119, 2.848], [5.042, 7.666, 8.195], [4.214, 11.455, 2.917], [2.724, 10.731, 11.962], [9.707, 4.548, 7.855], [8.554, 11.497, 10.169], [0.753, 10.704, 8.69], [10.782, 5.522, 2.674], [6.086, 3.484, 2.877], [5.129, 12.0, 8.572], [5.967, 3.995, 8.095]], "Te": [[7.756, 5.668, 5.013], [9.882, 8.726, 3.92], [11.638, 1.853, 9.13], [5.773, 9.347, 11.316], [0.373, 7.062, 5.914], [1.906, 8.196, 2.781], [7.78, 6.412, 9.905], [2.766, 2.572, 10.0], [3.585, 5.533, 5.442], [9.812, 8.323, 8.243], [1.094, 5.004, 0.408], [3.398, 9.597, 6.027], [6.878, 1.732, 5.677], [7.134, 10.012, 5.598], [8.845, 8.0, 0.618], [1.645, 7.372, 10.0], [11.418, 0.421, 0.619], [0.896, 11.777, 5.216], [9.749, 0.555, 6.802], [2.873, 2.489, 1.802], [3.385, 2.034, 5.123], [10.075, 1.916, 3.186], [5.975, 1.71, 11.602]]}}, "structure_relaxed_by_dft": {"cubic_cell_side_angstrom": 12.142, "positions_angstrom": {"O": [[0.572, 5.969, 4.322], [9.234, 9.328, 9.735], [10.612, 0.327, 9.009], [10.928, 7.747, 2.694], [2.147, 10.09, 2.164], [6.747, 10.48, 3.861], [6.006, 5.987, 9.821], [11.781, 8.819, 8.463], [5.692, 8.901, 5.908], [11.678, 5.51, 6.768], [1.375, 7.141, 12.01], [5.388, 2.012, 6.809], [2.174, 2.483, 3.717], [8.326, 2.051, 2.701], [6.336, 3.512, 0.048], [1.07, 8.767, 4.425], [8.111, 1.947, 7.262], [9.543, 1.096, 4.996], [7.941, 1.43, 11.646], [10.546, 3.177, 9.808], [2.313, 4.603, 6.35], [1.305, 3.069, 1.158], [1.813, 9.294, 10.354], [5.811, 0.944, 1.244], [4.314, 3.733, 9.716], [10.694, 7.677, 5.45], [8.724, 9.116, 2.194], [2.683, 0.653, 1.751], [0.002, 1.149, 11.057], [8.296, 4.647, 9.768], [2.987, 0.035, 4.852], [10.048, 6.719, 9.18], [4.816, 10.987, 10.771], [4.311, 4.023, 4.595], [9.251, 4.944, 4.142], [4.676, 9.467, 0.786], [6.935, 7.831, 0.523], [11.42, 11.588, 6.425], [10.837, 2.171, 7.234], [3.645, 8.168, 3.552], [10.529, 0.169, 2.673], [1.188, 1.328, 6.173], [3.958, 10.404, 7.784], [7.095, 3.681, 5.263], [1.616, 10.55, 6.512], [4.855, 5.668, 6.921], [7.295, 10.475, 11.955], [3.581, 2.238, 11.831], [3.272, 1.052, 9.25], [7.664, 7.048, 8.11], [3.055, 8.042, 6.844], [2.754, 5.377, 1.655], [6.524, 11.626, 6.442], [10.002, 11.649, 0.004], [10.634, 2.153, 1.065], [4.845, 1.578, 3.948], [9.069, 6.265, 1.169], [8.345, 7.686, 4.355], [3.597, 7.188, 10.21], [6.493, 5.873, 3.772], [2.201, 4.744, 11.1]], "Pb": [[7.912, 11.779, 1.781], [0.378, 3.783, 5.418], [4.627, 5.421, 11.582], [8.942, 3.519, 11.872], [5.886, 8.183, 2.858], [5.068, 7.694, 8.237], [4.255, 11.555, 2.953], [2.739, 10.839, 12.085], [9.799, 4.485, 7.886], [8.665, 11.582, 10.272], [0.779, 10.716, 8.745], [10.769, 5.528, 2.602], [6.121, 3.537, 2.997], [5.158, 12.111, 8.64], [5.99, 4.046, 8.172]], "Te": [[7.839, 5.744, 5.055], [9.902, 8.721, 3.899], [11.736, 1.843, 9.263], [5.784, 9.469, 11.409], [0.324, 7.062, 5.847], [1.933, 8.326, 2.801], [7.877, 6.487, 9.887], [2.819, 2.652, 10.136], [3.647, 5.567, 5.451], [9.944, 8.406, 8.276], [1.301, 5.132, 0.565], [3.457, 9.703, 6.11], [6.947, 1.763, 5.776], [7.149, 10.062, 5.642], [8.815, 8.034, 0.607], [1.743, 7.422, 10.167], [11.458, 0.485, 0.678], [0.908, 11.878, 5.268], [9.865, 0.577, 6.866], [2.967, 2.498, 1.834], [3.418, 1.998, 5.169], [10.087, 1.922, 3.257], [6.024, 1.724, 11.699]]}}, "run_times": ["melt and quench on the learned potential PET-MAD-S 1.6, 6 runs (99 to 101 atoms): 6,048 to 7,297 s each on 4 vCPUs (AMD EPYC).", "r²SCAN+rVV10 relaxation in VASP, 6 runs (99 to 101 atoms): 683 to 2,410 s each on 16 vCPUs (AMD EPYC, Intel Xeon).", "r²SCAN response to a field in VASP, 3 runs (99 to 101 atoms): 1,692 to 11,611 s each on 16 vCPUs (AMD EPYC, Intel Xeon).", "r²SCAN response to a field in VASP (again, by damped steps, as the Born charges had missed their sum rule), with no result, 2 runs: 4,659 to 8,029 s each on 16 vCPUs (AMD EPYC).", "r²SCAN+rVV10 force constants in VASP, 3 runs (99 to 101 atoms): 584 to 705 s each on 16 vCPUs (AMD EPYC, Intel Xeon).", "r²SCAN+rVV10 elastic constants in VASP, 6 runs (99 to 101 atoms): 985 to 1,909 s each on 16 vCPUs (AMD EPYC, Intel Xeon).", "HSE06 levels in VASP, 4 runs (99 to 101 atoms): 226 to 364 s each on 16 vCPUs (AMD EPYC).", "r²SCAN optical spectrum in VASP, 4 runs (99 to 101 atoms): 772 to 1,154 s each on 16 vCPUs (AMD EPYC, Intel Xeon).", "r²SCAN response to a field in VASP (again, by damped steps, as the Born charges had missed their sum rule) (99 atoms): 1,679 s on 16 vCPUs (Intel Xeon).", "r²SCAN response to a field in VASP, with no result: 13,695 s on 16 vCPUs (AMD EPYC)."]}